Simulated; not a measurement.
{"formula": "ScHf4In5", "space_group": "P4/mmm", "property": "magnetic ground state among collinear orders", "method": {"name": "r²SCAN", "program": "dft", "known_error": "On metals with no moment on V to Ni or in an f shell in our tests, it told rightly whether a magnet has a net moment or is an antiferromagnet in 4 of 7, gave moments to 7 of 18 that have no magnetic order, and made weak magnets' moments several times too large. Its competing phases and elements may have used any of our builds. Put on one zero, their energies agreed within 0.13 meV per atom in nine of ten, but about one magnetic run in fifty ended in another state."}, "notes": ["The moments are spins alone, and a site's is that within a sphere whose radius is about 0.4 of its atom's shortest bond.", "The values with spin–orbit coupling rest on a further run, with no atom moved and the spins started along c. All the others leave it out.", "The polarisation is averaged over about 0.1 eV.", "r²SCAN can give a metal moments that are too large, or that the real one lacks, and can choose the wrong order."], "caution": "Some of these results are doubtful; see the notes after them.", "values": {"magnetic_order": "ferromagnetic", "kind_of_order_is_decided_in_this_method": false, "net_moment_μB_per_formula_unit": 0.58, "magnetisation_T": 0.031, "site_moments_μB": {"Sc": 0.46}, "spin_polarisation_at_fermi_level_percent": 6, "with_spin_orbit": {"sizes_of_spin_moments_μB": {"Sc": 0.45}, "net_spin_moment_μB_per_formula_unit": 0.54}, "without_it_on_the_same_k_points": {"sizes_of_spin_moments_μB": {"Sc": 0.45}, "net_spin_moment_μB_per_formula_unit": 0.54}, "list_of_orders": [{"order": "spins opposed in none of the Sc–Sc pairs at 3.11 Å and all at 22.19 Å", "energy_meV_per_magnetic_atom": -0.3}, {"order": "spins opposed in none of the Sc–Sc pairs at 3.11 Å and half at 22.19 Å", "energy_meV_per_magnetic_atom": -0.1}, {"order": "parallel spins", "energy_meV_per_magnetic_atom": 0}, {"order": "spins opposed in 1/4 of the Sc–Sc pairs at 3.11 Å and none at 22.19 Å", "energy_meV_per_magnetic_atom": 24}]}, "structure": {"cell": {"a": 3.112, "c": 22.193}, "sites": [["Sc", "1a", 0, 0, 0], ["Hf", "2g", 0, 0, 0.2013], ["Hf", "2g", 0, 0, 0.4001], ["In", "1d", 0.5, 0.5, 0.5], ["In", "2h", 0.5, 0.5, 0.101], ["In", "2h", 0.5, 0.5, 0.3007]], "relaxed_in": "r²SCAN", "starting_structure": "a calculated one from the Alexandria database"}, "ground_state": {"method": "r²SCAN", "program": "dft", "energy_above_hull_meV_per_atom": 0}, "notes_on_the_results": {"notes": ["By their coarse meshes of k-points, the list's energies can be several meV off.", "The magnetic order is undecided, since the lowest states are too close to rank with confidence. One of them has opposed spins and no net moment, and the values are for another.", "No state is clearly lower than this one, of those found from ten collinear starts. The list's distances and energies, per Sc, are from rougher runs with fewer k-points, on the structure relaxed from parallel spins. With the full k-points, and relaxed only where that promised a gain, the best other state lies 0.1 meV per Sc lower. That is so slight that parallel spins are shown by convention. The list leaves out further states, from +33 up."]}}